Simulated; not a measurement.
{"property": "XPS core-level shifts at a defect", "host": "silicon", "formula": "Si", "space_group": "Fd-3m", "defect": "B on a site of Si next to an interstitial O", "symbol": "B_Si–O_i(-1)", "charge": -1, "series": ["Core-level shifts of B in silicon", "Core-level shifts of O in silicon", "Core-level shifts of the host's atoms around a guest on a site of Si next to an interstitial O in silicon"], "method": "Every value is calculated by DFT, and not measured, in the plane-wave PAW program VASP 6.6.1. The cell has 216 sites, on a lattice from r²SCAN in our DFT code, with one mean-value k-point, a cutoff of 410 eV and the PAW files B_GW, O and Si_GW. The start is the lowest state of this charge in an earlier search of many sites, shapes and spins, in r²SCAN and HSE06. Its relaxation is in the meta-GGA r²SCAN, as a closed shell. That state's bonds, charges and core levels are used to choose at most three atoms, within 5.5 Å of the defect. On that structure, r²SCAN, the screened hybrid HSE06 and the GGA PBEsol give each one's binding energy as the difference of two total energies (ΔSCF), without and with a whole core hole. Its electron leaves the cell, the valence electrons relax, and the atoms and the other core electrons are held. The hole has no spin, and there is no spin–orbit coupling. Such an energy holds a constant of the PAW file, so only its shift is given, from a reference in the same supercell. Our own code aligns each cell with the perfect one by its far atoms' core levels, and takes out the potential of a charged defect's images, as Kumagai and Oba's point charges (Phys. Rev. B 89, 195205) in the crystal's calculated static permittivity. The warm-ups start from neutral atoms' density, which in a charged cell draws a harmless warning from VASP's mixer (BRMIX).", "definitions": "A positive shift is to a higher binding energy. It's that between two peaks of one sample, with one Fermi level, in the limit of few defects. A defect that moves the Fermi level also moves all the peaks together, which isn't counted. A charged defect's own potential is counted, with no screening by free carriers or by a nearby defect of the other sign. The initial-state part is from the Kohn–Sham core level in the ground state, and the screening part is the rest, which is negative where the electrons screen the hole better than at the reference. The final state is the one that an SCF with a closed shell reached, and there are no satellites, widths or intensities. Few atoms lie beside a dilute defect, so a shift doesn't show that its peak could be seen. A small v is a vacancy.", "lab_check": "This method missed its lab check, whose mark was a mean miss of 25%. On 36 shifts of a host's atom with one or two known bonds changed, r²SCAN's mean miss was 0.63 eV, or 56% of the measured shifts' mean size (59% in HSE06 and 52% in PBEsol). Of the 34 that were measured at 0.3 eV or more, it gave 33 the right sign and 1 almost no shift, but it gave the smaller shift of Si–H in silicon the wrong sign. All are lines of O, C, Si, Ge or As, so no metal's line was checked, and none was measured at a lone defect in a bulk crystal. They are of the same bond at a surface, at an interface or in a film, where its strain, screening and charge differ. Our shift was too large in 13 of the 14 where our defect was charged (mostly O–H), and too small in 15 of the 22 where it was neutral. On 6 shifts between two forms of a guest, mostly in heavily doped or implanted samples, r²SCAN's mean miss was 2.55 eV (89%), with every sign right. Most of that miss is from two shifts in SiO₂ between forms of opposite charge, which it made about 2.5 times too large.", "known_error": "In our tests in r²SCAN, a cell about twice as large moved 35 shifts at 16 charged defects by a mean 0.02 eV (1.5% of their mean size) and at most 0.08, and 12 shifts at 6 neutral ones by a mean 0.04 eV (6%) and at most 0.15, at a deep defect in silicon. A cutoff of 600 eV with harder PAW files for the light elements moved 20 shifts by a mean 0.01 eV (0.7%). Like atoms' core levels in the perfect cells differ by up to 0.04 eV, and mostly by under 0.01, so a shift of under 0.1 eV means little. Searching 61 defects again, with three times the random moves, found a lower state at 7 of their 183 stable charges (4%).", "notes": ["With one k-point, atoms that should be alike beside a deep defect in silicon can differ in their places and shifts, and the most shifted of them is the one given. ", "In our test on one pair of gas molecules, the frozen core of this PAW file for B made the B 1s shift 7% larger than all-electron ΔSCF's in PySCF.", "In our tests on a few gas molecules, the frozen core of this PAW file for Si made Si 2p shifts about 10% larger than all-electron ΔSCF's in PySCF with bonds to F or Cl, and about 20% with bonds to O."], "lines": [{"line": "B 1s", "atom": "B1", "which": "the defect's own B", "neighbours_in_r²SCAN": "4 Si at 2.03 to 2.09 Å", "against": "the line of B_Si(-1) in the same crystal", "shift_eV": {"r²SCAN": -0.28, "HSE06": -0.28, "PBEsol": -0.25}, "agreement_between_methods": "The three methods agree on the sign. They span 0.03 eV, or 11% of their mean size.", "parts_in_r²SCAN_eV": {"initial_state": -0.32, "screening": 0.04}, "alignment_and_images_included_in_r²SCAN_eV": 0.02, "reference_sites_in_r²SCAN": [{"neighbours": "4 Si at 2.08 to 2.09 Å"}]}, {"line": "O 1s", "atom": "O2", "which": "the defect's own O", "neighbours_in_r²SCAN": "2 Si at 1.61 to 1.62 Å", "against": "the line of O_i(0) in the same crystal", "shift_eV": {"r²SCAN": -0.39, "HSE06": -0.4, "PBEsol": -0.36}, "agreement_between_methods": "The three methods agree on the sign. They span 0.04 eV, or 10% of their mean size.", "parts_in_r²SCAN_eV": {"initial_state": -0.38, "screening": -0.01}, "alignment_and_images_included_in_r²SCAN_eV": -0.24, "reference_sites_in_r²SCAN": [{"neighbours": "2 Si at 1.61 Å"}]}, {"line": "Si 2p", "atom": "Si4", "which": "the Si whose bonds the defect changes most, or one of several such, which is on or near a site of its own, 1.6 Å from the nearest part of the defect", "neighbours_in_r²SCAN": "1 O at 1.62 Å, 1 B at 2.03 Å and 2 Si at 2.38 Å", "against": "the line of Si in the perfect crystal", "agreement_between_methods": "The three methods agree on the sign. They span 0.05 eV, or 25% of their mean size.", "parts_in_r²SCAN_eV": {"initial_state": -0.12, "screening": 0.35}, "alignment_and_images_included_in_r²SCAN_eV": -0.23, "reference_sites_in_r²SCAN": [{"neighbours": "4 Si at 2.36 Å"}]}], "structure_in_r²SCAN": {"shape": "One B lies on a 4-fold site of Si, with 4 Si at 2.03 to 2.09 Å. One O lies between the sites, with 2 Si at 1.61 to 1.62 Å. Those two atoms are 2.93 Å apart. Of the host's other atoms, these have drawn apart: Si–Si from 2.36 to 3.22 Å.", "largest_force_eV_per_Å": 0.01, "triplet_above_the_closed_shell_at_this_structure_and_k_point_eV": 1.09, "nearest_and_most_shifted_atoms": {"columns": "atom, x, y and z (Å from the defect's middle), and initial-state shift (eV; B 1s, O 1s and Si 2p) from its own site in the perfect crystal, or for one of the defect's own atoms from its reference", "rows": ["B1 -1.018 -0.227 1.032 -0.32", "O2 1.018 0.227 -1.031 -0.38", "Si3 2.031 -0.536 -2.020 -0.02", "Si4 0.066 1.100 -0.055 -0.12", "Si5 -2.198 0.956 2.211 -0.42", "Si6 0.278 -1.445 2.128 -0.26", "Si7 -2.114 -1.445 -0.265 -0.26", "Si8 0.489 -1.755 -3.265 -0.46", "Si9 3.274 -1.750 -0.473 -0.45", "Si10 -0.988 2.464 -1.689 -0.49", "Si11 1.704 2.460 0.999 -0.49", "Si12 3.243 1.051 -3.229 -0.38", "Si13 -3.624 -0.260 3.638 -0.37", "Si14 -0.950 2.409 3.628 -0.33", "Si15 -3.614 2.410 0.964 -0.32", "Si16 -3.570 -2.938 0.904 -0.29", "Si17 -2.342 3.852 -0.403 -0.36"]}, "references": {"B_Si(-1)": "One B lies on a 4-fold site of Si, with 4 Si at 2.08 to 2.09 Å.", "O_i(0)": "One O lies between the sites, with 2 Si at 1.61 Å. Of the host's other atoms, these have drawn apart: Si–Si from 2.36 to 3.21 Å."}, "primitive_cell_Å": ["0.0000 2.7221 -2.7221", "-2.7221 -2.7221 0.0000", "0.0000 2.7221 2.7221"], "supercell_matrix": [[-3, -6, -3], [-3, 0, 3], [-3, 0, -3]], "nearest_image_Å": 16.3}, "run_times": ["r²SCAN relaxation in VASP, with core levels and a triplet's single point, 2 runs (216 to 217 atoms): 968 to 1,705 s each on 16 vCPUs (AMD EPYC, Intel Xeon).", "r²SCAN relaxation of the perfect cell in VASP, with core levels and Bader charges (216 atoms): 645 s on 16 vCPUs (AMD EPYC).", "r²SCAN relaxation in VASP, with core levels, a triplet's single point and Bader charges (217 atoms): 2,161 s on 16 vCPUs (AMD EPYC).", "r²SCAN single point in VASP, and its Bader charges in critic2 (216 atoms): 600 s on 16 vCPUs (AMD EPYC).", "r²SCAN single points without a core hole and with each, in VASP, from a semilocal warm-up, 4 runs (216 to 217 atoms): 970 to 4,759 s each on 16 vCPUs (AMD EPYC).", "HSE06 single point without a core hole, in VASP, from a semilocal warm-up, 4 runs (216 to 217 atoms): 1,192 to 1,981 s each on 16 vCPUs (AMD EPYC, Intel Xeon).", "HSE06 single point with a core hole, in VASP, from a semilocal warm-up, 6 runs (216 to 217 atoms): 1,311 to 2,207 s each on 16 vCPUs (AMD EPYC).", "PBEsol single points without a core hole and with each, in VASP, from a semilocal warm-up, 4 runs (216 to 217 atoms): 415 to 1,555 s each on 16 vCPUs (AMD EPYC).", "PBEsol single point without a core hole, in VASP, from a semilocal warm-up (216 atoms): 205 s on 16 vCPUs (AMD EPYC)."]}